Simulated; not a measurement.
{"formula": "Au2SbS2", "space_group": "C2/m", "property": "Seebeck coefficient against doping and temperature", "of": {"carriers": "holes"}, "method": {"name": "Boltzmann equation at a constant relaxation time, on r²SCAN's bands with spin–orbit coupling and without rVV10", "program": "The DFT code and BoltzTraP2 26.3.1", "known_error": "In our tests on 18 doped crystals with gaps under 1 eV in r²SCAN, it missed 76 measured coefficients by 24 μV/K in the median, and nine in ten by under 100."}, "notes": ["BoltzTraP2 interpolated the bands from 773 k-points that symmetry leaves distinct, and misses further points near the edges by about 1 meV.", "Each mass is that of one parabolic band with as many holes and the same conductivity or Seebeck coefficient. Those are of the holes alone, and count the undoped crystal's own among them.", "While one sign of carrier conducts, the coefficient depends on how the relaxation time changes with energy, and not on its length. The second set of values has scattering in proportion to the density of states, which in doped crystals missed measurements by more, nearly always falling short, and sometimes had the wrong sign.", "Doping only moves the Fermi level in the static crystal's bands, which is crude at 10²¹ per cm³. Phonon drag and polarons are left out, and whether the crystal can be so doped or so heated isn't calculated.", "The remaining notes are on the crystal's structure and ground state.", "Without spin–orbit coupling, a narrow gap in r²SCAN+rVV10 of a compound of Sb, Te, Hg or Tl can be too wide as well as too narrow."], "caution": "Some of these results are doubtful; see the notes after them.", "structure": {"cell": {"a": 6.506, "b": 14.528, "c": 5.139, "beta": 94.18}, "sites": [["Au", "4e", 0.25, 0.25, 0], ["Au", "4h", 0, 0.1323, 0.5], ["Sb", "4i", 0.2101, 0, 0.9407], ["S", "8j", 0.2046, 0.3746, 0.7256]], "relaxed_in": "r²SCAN+rVV10", "starting_structure": "a calculated one, made by putting other elements into a structure from the Materials Project or the Crystallography Open Database and relaxing it with the learned potential PET-OMat"}, "values": {"net_doping_per_cm3": [1e+18, 1e+19, 1e+20, 1e+21], "seebeck_coefficient_microvolt_per_K": {"300 K": [519, 327, 176, 81], "600 K": [618, 479, 292, 135], "900 K": [-246, 362, 347, 167]}, "seebeck_coefficient_with_scattering_by_density_of_states_microvolt_per_K": {"300 K": [415, 222, 65, 20], "600 K": [421, 349, 168, 64], "900 K": [-454, -29, 237, 102]}, "seebeck_coefficient_by_axis_microvolt_per_K": {"best conducting": {"300 K": [536, 345, 200, 90], "600 K": [621, 498, 308, 135], "900 K": [-296, 330, 349, 160]}, "second": {"300 K": [506, 313, 152, 36], "600 K": [634, 438, 250, 107], "900 K": [-270, 510, 323, 159]}, "third": {"300 K": [496, 301, 136, 94], "600 K": [588, 464, 284, 167], "900 K": [575, 342, 368, 203]}}, "conductivity_over_relaxation_time_1e18_per_ohm_m_s": {"300 K": [0.027, 0.26, 2.3, 18], "600 K": [0.021, 0.2, 1.9, 16], "900 K": [0.16, 0.2, 1.6, 14]}, "conductivity_over_relaxation_time_by_axis_1e18_per_ohm_m_s": {"best conducting": {"300 K": [0.04, 0.4, 3.8, 38], "600 K": [0.038, 0.36, 3.6, 33], "900 K": [0.37, 0.39, 3.1, 28]}, "second": {"300 K": [0.024, 0.23, 2.0, 9.1], "600 K": [0.014, 0.14, 1.3, 7.7], "900 K": [0.089, 0.099, 0.92, 7.0]}, "third": {"300 K": [0.016, 0.15, 1.1, 6.1], "600 K": [0.0098, 0.092, 0.84, 6.7], "900 K": [0.025, 0.097, 0.75, 6.9]}}, "undoped_seebeck_coefficient_microvolt_per_K": {"600 K": -440, "900 K": -326}, "undoped_seebeck_coefficient_with_scattering_by_density_of_states_microvolt_per_K": {"600 K": -612, "900 K": -463}, "undoped_seebeck_coefficient_by_axis_microvolt_per_K": {"best conducting": {"600 K": -503, "900 K": -363}, "second": {"600 K": -488, "900 K": -341}, "third": {"600 K": 734, "900 K": 560}}, "undoped_conductivity_over_relaxation_time_1e18_per_ohm_m_s": {"600 K": 0.0097, "900 K": 0.19}, "undoped_conductivity_over_relaxation_time_by_axis_1e18_per_ohm_m_s": {"best conducting": {"600 K": 0.022, "900 K": 0.43}, "second": {"600 K": 0.0055, "900 K": 0.1}, "third": {"600 K": 0.0014, "900 K": 0.02}}, "undoped_carriers_of_each_sign_per_cm3": {"600 K": 9.2e+16, "900 K": 1.9e+18}, "fermi_level_below_the_valence_band_top_eV": {"300 K": [-0.08, -0.02, 0.05, 0.18], "600 K": [-0.25, -0.13, -0.01, 0.15], "900 K": [-0.38, -0.27, -0.09, 0.12]}, "conductivity_mass_in_electron_masses": {"300 K": [1.1, 1.1, 1.2, 1.6], "600 K": [1.4, 1.4, 1.5, 1.8], "900 K": [1.7, 1.7, 1.8, 2.0]}, "seebeck_mass_in_electron_masses": {"300 K": [1.2, 1.3, 1.7, 2.8], "600 K": [2.1, 2.1, 2.2, 2.6], "900 K": [2.3, 2.3, 2.3, 2.4]}, "highest_power_factor_over_relaxation_time_1e10_W_per_m_K2_s": {"300 K": 12, "600 K": 29, "900 K": 39}, "doping_at_that_power_factor_per_cm3": {"300 K": 8e+20, "600 K": 9e+20, "900 K": 1e+21}, "seebeck_coefficient_at_that_power_factor_microvolt_per_K": {"300 K": 92, "600 K": 145, "900 K": 170}, "with_a_coefficient_of_at_least_100_microvolt_per_K": {"highest_power_factor_over_relaxation_time_1e10_W_per_m_K2_s": {"300 K": 12}, "doping_at_that_power_factor_per_cm3": {"300 K": 6e+20}, "seebeck_coefficient_at_that_power_factor_microvolt_per_K": {"300 K": 101}}, "gap_of_these_bands_eV": 0.72}, "ground_state": {"method": "r²SCAN+rVV10", "program": "dft", "energy_above_hull_meV_per_atom": 34, "magnetic_order": "none"}, "notes_on_the_results": {"notes": ["The undoped crystal's own electrons and holes change the coefficient by 10 μV/K or more up to 10¹⁸ per cm³ at 600 K and up to 10¹⁹ at 900 K, and the second set's often at heavier doping and lower temperature too. Those values, of which some even have their sign reversed, hang on the gap, and on giving electrons and holes the same relaxation time. r²SCAN usually makes a gap too narrow. HSE06 gives these bands a gap of 1.18 eV.", "The bands have a gap of 0.72 eV, against a gap of 0.80 eV without spin–orbit coupling.", "Within 0.3 eV of their top, the valence bands have maxima at the zone-boundary point k = (0, 0, 0.5) (one valley), at the zone-boundary point k = (0, 0, 0.5) (one valley, 0.23 eV lower) and at the zone-boundary point k = (0.5, 0.5, 0) (2 valleys, 0.27 eV lower). Here k is in the reciprocal axes of the conventional cell. Valleys with a barrier of under 15 meV between them count as one.", "The undoped values hang on the gap, and the coefficient above all on the assumption that electrons and holes have the same relaxation time. At 600 K they hold only for a perfect crystal, since a real one's defects can outnumber so few carriers. At 300 K the gap is too wide for the sums to give them.", "The values without an axis are for grains of all orientations side by side. In so low a symmetry the axes are the conductivity's principal ones, which are found anew at each doping and temperature. It can conduct under 5% as well along the third as it does at best, so the coefficient there is of little use, and a few carriers of the other sign can set it.", "The highest power factor is sought among the dopings of 10¹⁷ to 10²¹ per cm³ that give the coefficient the carriers' own sign, and leave the Fermi level within 0.5 eV of the gap. At 300 K its coefficient is under 100 μV/K in size, so the carriers' own conduction of heat would leave a poor thermoelectric."]}, "run_times": {"this_property": ["r²SCAN single point, 2 runs (10 atoms): 7 s (45 k-points) and 16 s (162 k-points) on 4 vCPUs (AMD EPYC).", "r²SCAN single point with band energies (10 atoms, 90 k-points, bands at 170 k-points): 16 s on 16 vCPUs (AMD EPYC).", "r²SCAN single point with band energies, 3 runs (10 atoms, 90 k-points): from 12 s (bands at 15 k-points) to 17 s (bands at 45 k-points) on 4 vCPUs (AMD EPYC), summing to 43 s.", "r²SCAN+SOC single point with band energies, 4 runs (10 atoms, 72 k-points): from 40 s (bands at 56 k-points) to 85 s (bands at 260 k-points) on 16 vCPUs, summing to 3.6 min.", "BoltzTraP2, band interpolation and Boltzmann transport (10 atoms, 7 bands, 773 irreducible k-points): 33 s on 4 vCPUs (AMD EPYC).", "BoltzTraP2, band interpolation and search for valleys (10 atoms, 7 bands, 773 irreducible k-points): 27 s on 4 vCPUs (AMD EPYC).", "Together these used 71 vCPU-minutes."]}}